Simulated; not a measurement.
{"formula": "TiVRu2", "space_group": "P4/mmm", "property": "optical response and colour of a metal", "method": {"name": "r²SCAN", "program": "dft", "known_error": "In our tests on 21 metals, its reflectance near 633 nm missed the measured one by 4 percentage points in the median, but by 19 to 28 in copper, TiN and AuAl₂, and in an earlier test by 38 in VN."}, "notes": ["The spectrum is that of independent particles, without local fields or spin–orbit coupling. The free electrons' damping isn't calculated, but taken as 0.1 eV. The transitions between bands are smeared by 0.1 eV, and their lifetimes, which would smooth peaks and dips, are left out.", "A reflectance is a flat surface's at normal incidence, and the colour is that of its mirror reflection in daylight. They and ε are means over polarisations. The film is free-standing and has that mean ε, and the sunlight is AM1.5G. The sphere is far smaller than the wavelength, and a value for a range is a mean over photon energy.", "These are the figures of the magnetic order that is given, and can change much with that order. The plasma energy and colour can be far off if the moments are false.", "The lowest plasmon is taken as the first energy at which ε₁ rises through zero with an ε₂ under 2, or under 5 if that zero is sharp. The strongest peak of energy loss can lie far higher. Over 8 eV ε₁ often grazes zero, so the plasmon can be many eV wide, and another zero could have counted. Its energy hasn't been tested against measurement.", "The remaining notes are on the crystal's structure and ground state.", "r²SCAN can give a metal moments that are too large, or that the real one lacks, and can choose the wrong order."], "caution": "The crystal's structure or ground state is in some doubt; see the notes after the results.", "values": {"unscreened_plasma_energy_of_free_electrons_eV": 5.11, "least_unscreened_plasma_energy_over_polarisations_eV": 5.03, "polarisation_of_plasmon_and_onset": "none, as they are those of the mean ε", "lowest_plasmon_eV": 10.89, "interband_onset_eV": null, "reflectance_percent": {"450 nm": 64, "550 nm": 61, "633 nm": 59, "650 nm": 59}, "permittivity_at_633_nm": {"ε1": 21, "ε2": 38}, "interband_ε2": {"0.5 eV": 40, "0.75 eV": 34, "1 eV": 28, "1.25 eV": 23, "1.5 eV": 28, "2 eV": 40, "3 eV": 28, "5 eV": 15}, "colour_CIELAB": {"L*": 83, "a*": -1, "b*": -2, "C*": 2}, "sunlight_absorbed_by_an_opaque_piece_percent": 40, "daylight_through_a_10_nm_film_percent": 9, "width_of_hyperbolic_range_eV": 0.0, "absorption_of_a_small_sphere_in_water_um2_per_um3": {"400 to 700 nm": 6.7, "700 to 1350 nm": 3.6}, "mean_interband_ε2_from_800_to_2500_nm": 29}, "structure": {"cell": {"a": 4.288, "c": 3.022}, "sites": [["Ti", "1a", 0, 0, 0], ["V", "1c", 0.5, 0.5, 0], ["Ru", "2e", 0, 0.5, 0.5]], "relaxed_in": "r²SCAN", "starting_structure": "a calculated one from the Alexandria database"}, "ground_state": {"method": "r²SCAN", "program": "dft", "energy_above_hull_meV_per_atom": 27, "magnetic_order": "ferromagnetic", "kind_of_order_is_decided_in_this_method": false}, "notes_on_the_results": {"notes": ["The free electrons' plasma energy is 5.11 eV (5.0 across c and 5.3 along c). The mean ε₁ first rises through zero at 0.94 eV, but with an ε₂ of 32 that is too damped to count as a plasmon. The lowest zero that is sharp, or has little loss, is the plasmon at 10.89 eV.", "Up to 8 eV, the mean ε₂ of the transitions between bands has a local peak of 42 at 2.4 eV. It is already over 1 at 0.3 eV, the lowest energy that is looked at, so no onset is given. A clear window, in which it stays under 1 just above the plasmon, is looked for only where the plasmon lies under 5 eV.", "Between 0.5 and 5 eV, a small sphere of it in water absorbs with its most prominent peak at 1.16 eV, where its cross-section for each volume is 4.0 μm² per μm³ and ε is 4.5 + 28i for the polarisation that absorbs most. By 5 eV that cross-section has risen further, to 30. The sphere's plasmon needs ε₁ near −3.5 and a small ε₂.", "From 2.58 eV to 2.66 eV, ε₁ is negative for one polarisation and positive for another. But to count as hyperbolic it has to be larger in size than ε₂ in both, and no such range is 0.05 eV wide. Within that stretch it comes nearest at 2.62 eV, where ε is −2.1 + 40i across c and 1.7 + 39i along c.", "The remaining notes are on the crystal's structure and ground state.", "The magnetic order is undecided, since the lowest states are too close to rank with confidence."]}, "run_times": {"this_property": ["r²SCAN single point with independent-particle optics (4 atoms, 3,840 k-points, 960-point k-mesh for the optics, 71 bands, k·p interpolation between the k-points, spin-polarised): 44 s on 4 vCPUs (AMD EPYC)."]}}